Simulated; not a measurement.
{"material": "amorphous Sb₂₁Ge₈Si₆Se₆₅", "family": "chalcogenide glasses", "design": {"Ge": 8, "As": 0, "Sb": 21, "Si": 6, "Ga": 0, "chalcogens": {"Se": 100}}, "nominal_atomic_percent": {"Sb": 21, "Ge": 8, "Si": 6, "Se": 65.0}, "method": "Two learned potentials were used, both NEPs fitted to r²SCAN-D3. The second is the first, fitted further with 1,739 structures of Sb with S, Se or Te. The first cooled 16 melts of about 400 atoms from 1400 K at 0.5 K/ps in LAMMPS. The second cooled 16 melts of about 400 atoms from 1400 K at 0.5 K/ps in LAMMPS. The melts were cooled under 0.1 GPa, which was then released. The density and the number density are the first potential's, at 300 K, over the 16 of its glasses that stayed amorphous. The neighbours are the second's, at 300 K, over the 16 of its own that stayed amorphous, and its density is given apart, as that hasn't been compared with measurements. The mean coordination counts an atom's neighbours, which lie within 1.18 times the sum of the covalent radii. The neighbours are counted in the same way. The rest are means over small cells of about 78 atoms, which the second potential quenched faster, at its own density. r²SCAN-D3 in the DFT code relaxed the atoms without spin, with the volume held, and HSE06 was run on the result. A gap lies between a cell's highest filled and lowest empty levels at Γ. The gap without tail states leaves about four orbitals per hundred atoms out of each band. The formation energy is from the elements' crystals, with no correction. The quench is many orders of magnitude faster than any real melt's, and the glass has no hydrogen or pores, so a deposited film may be denser or lighter. This composition may crystallise or unmix when it is really melted. The potentials' structures are approximate, which can leave the gaps a little too narrow, and the second's haven't been compared with measurements.", "check_against_measurements": {"summary": "This method's density was compared with 44 bulk chalcogenide glasses. It was 5% low on average and 12% low at worst, and a change between any two was off by 4.4% (root mean square). Between like glasses of one series it did no better than keeping the volume of an atom constant. The error follows the composition, for a reason that is unchecked. Ge–As–Se glasses with at most 25% Ge and at least 60% Se were 6 to 10% too light and GeS₂ 12%, while selenides with 33 to 40% Ge were within 2%, glasses with Ga within about 3%, and tellurides 0 to 5% too light. The number density is the same quantity over the known mean mass, so it has the same errors. No deposited film was compared, and nor was any gap, formation energy or coordination number.", "properties": {"density": {"bar": "met", "least_change_taken_as_resolved": "13%"}, "number density": {"bar": "met", "least_change_taken_as_resolved": "13%"}}}, "density_g_per_cm3": {"mean": 4.477, "standard_error": 0.012}, "atoms_per_nm3": {"mean": 31.945, "standard_error": 0.083}, "mean_coordination": {"mean": 2.542, "standard_error": 0.004}, "formation_energy_ev_per_atom": {"mean": -0.219, "standard_error": 0.004}, "r2scan_gap_ev": null, "r2scan_gap_without_tail_states_ev": {"mean": 1.835, "standard_error": 0.018}, "hse06_gap_ev": null, "hse06_gap_without_tail_states_ev": {"mean": 2.322, "standard_error": 0.024}, "each_glass_density_g_per_cm3": [4.423, 4.443, 4.514, 4.564, 4.459, 4.411, 4.438, 4.509, 4.498, 4.404, 4.452, 4.54, 4.501, 4.473, 4.495, 4.506], "neighbours": {"Ge": {"Ge": {"number": 0.008, "distance_angstrom": 2.597}, "Sb": {"number": 0.008, "distance_angstrom": 2.667}, "Si": {"number": 0.002, "distance_angstrom": 2.435}, "Se": {"number": 3.979, "distance_angstrom": 2.39}}, "Sb": {"Ge": {"number": 0.003, "distance_angstrom": 2.667}, "Si": {"number": 0.001, "distance_angstrom": 2.552}, "Se": {"number": 3.11, "distance_angstrom": 2.653}}, "Si": {"Ge": {"number": 0.003, "distance_angstrom": 2.435}, "Sb": {"number": 0.003, "distance_angstrom": 2.552}, "Se": {"number": 3.995, "distance_angstrom": 2.286}}, "Se": {"Ge": {"number": 0.49, "distance_angstrom": 2.39}, "Sb": {"number": 1.005, "distance_angstrom": 2.653}, "Si": {"number": 0.369, "distance_angstrom": 2.286}, "Se": {"number": 0.18, "distance_angstrom": 2.367}}}, "small_cells": {"asked": 6, "relaxed": 6, "with_hse06": 6, "whose_relaxation_ended_early": 0, "with_crystalline_order": 0}, "second_potentials_density_g_per_cm3": {"mean": 4.449, "standard_error": 0.012}, "notes_on_the_results": {"why_null": "Values of r2scan_gap_ev and hse06_gap_ev that aren't known to be sound are left out."}, "run_times": ["the first learned potential's quench at 0.5 K/ps in LAMMPS, 4 melts to a run, 4 runs (400 atoms): 7,289 to 7,373 s each on 4 vCPUs (AMD EPYC).", "the second learned potential's quench at 0.5 K/ps in LAMMPS, 16 melts to a run: 10,213 s on 16 vCPUs (AMD EPYC).", "the second learned potential's quench of small cells in LAMMPS, 6 cells to a run: 170 s on 8 vCPUs (AMD EPYC).", "r²SCAN-D3 relaxation of the atoms in the DFT code, 6 cells to a run: 665 s on 16 vCPUs (Intel Xeon).", "HSE06 single point, 6 cells to a run: 226 s on 16 vCPUs (Intel Xeon).", "r²SCAN-D3 single point, 6 cells to a run: 57 s on 16 vCPUs (AMD EPYC)."]}